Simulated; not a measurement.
{"formula": "ZrNi2Ga2", "space_group": "P4/nmm", "property": "electric field gradients and quadrupole couplings", "method": {"name": "r²SCAN", "program": "our DFT code", "known_error": "In our tests on 74 crystals, none a known magnet or with a U, 83 quadrupole couplings lay typically 10% from the measured ones, but small ones can be far off, and in four salts with nearly degenerate d orbitals Fe's Mössbauer splittings were mostly 1.6 to 3 times too large."}, "notes": ["The gradients are for atoms at rest. Vzz is the tensor's principal value of largest size. A coupling is the size of eQVzz/h, for the isotope's tabulated quadrupole moment Q (Stone, IAEA, INDC(NDS)-0833, 2021). A site's number counts its element's sites in the structure's order.", "The gradients are those of the magnetic state, whose order, uneven filling of the orbitals or slight distortion can give a site a gradient or an asymmetry that the structure's symmetry forbids. Where it makes a site's atoms differ, the largest is given. An NQR line leaves out the hyperfine field of that order, which would split it."], "caution": "Some of these results are doubtful; see the notes after them.", "structure": {"origin_choice": 2, "cell": {"a": 3.835, "c": 10.016}, "sites": [["Zr", "2c", 0.25, 0.25, 0.2599], ["Ni", "2a", 0.75, 0.25, 0], ["Ni", "2c", 0.25, 0.25, 0.6396], ["Ga", "2b", 0.75, 0.25, 0.5], ["Ga", "2c", 0.25, 0.25, 0.8652]], "relaxed_in": "r²SCAN", "starting_structure": "a calculated one from the Alexandria database"}, "values": {"sites": {"Zr": {"Vzz_1e21_V_per_m2": 5.88, "asymmetry": 0.0, "isotope": "91Zr", "quadrupole_coupling_size_MHz": 25.0, "highest_NQR_line_MHz": 7.51}, "Ni1": {"Vzz_1e21_V_per_m2": -0.74, "asymmetry": 0.0, "isotope": "61Ni", "quadrupole_coupling_size_MHz": 2.89, "highest_NQR_line_MHz": 1.44}, "Ni2": {"Vzz_1e21_V_per_m2": 1.52, "asymmetry": 0.0, "isotope": "61Ni", "quadrupole_coupling_size_MHz": 5.95, "highest_NQR_line_MHz": 2.98}, "Ga1": {"Vzz_1e21_V_per_m2": -2.92, "asymmetry": 0.0, "Vzz_axis": "along c", "isotope": "69Ga", "quadrupole_coupling_size_MHz": 12.1, "highest_NQR_line_MHz": 6.04}, "Ga2": {"Vzz_1e21_V_per_m2": -2.75, "asymmetry": 0.0, "Vzz_axis": "along c (towards a neighbouring Ni)", "isotope": "69Ga", "quadrupole_coupling_size_MHz": 11.4, "highest_NQR_line_MHz": 5.7}}}, "ground_state": {"method": "r²SCAN", "program": "our DFT code", "energy_above_hull_meV_per_atom": 89, "magnetic_order": "ferromagnetic", "kind_of_order_is_decided_in_this_method": false}, "notes_on_the_results": {"notes": ["By Löwdin's projections, Ga1's p orbital along the axis of Vzz holds 0.96 electrons, and the two across it 0.80 each on average; Ga2's p orbital along the axis of Vzz holds 0.90 electrons, and the two across it 0.91 each on average. These counts move charge from anions to cations, so they compare only between sites with like neighbours, and to about 0.03 electron. In our tests an imbalance of under 0.2 electron followed the gradient poorly.", "The gradient at Ni1 and Ni2 is less sure than the known error says. In our repeats of gradients over 0.3 × 10²¹ V/m² that passed our other checks, our DFT code's and VASP's sizes differed by over a quarter at 17 of 48 sites of Ni and 12 of 44 of Ir, against 4% of all others.", "At Zr, Ni1 and Ni2, a coarser mesh of k-points may change the gradient by up to a quarter, or by 0.04 × 10²¹ V/m² where it is small.", "The remaining notes are on the crystal's structure and ground state.", "The magnetic order is undecided, since the lowest states are too close to rank with confidence. DFT often gives a metal weak moments that the real one lacks, so this one's may not be real."]}, "run_times": {"this_property": ["Our DFT code, r²SCAN single point with electric field gradients, 2 runs (10 atoms, spin-polarised): 85 s (1,296 k-points) and 99 s (2,700 k-points) on 16 vCPUs (Intel Xeon).", "Our DFT code, r²SCAN single point (10 atoms, 648 k-points, spin-polarised): 35 s on 16 vCPUs (Intel Xeon).", "Together these used 58 vCPU-minutes."]}}